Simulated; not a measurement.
{"formula": "Cs2LaPrSe4", "space_group": "P2/m", "property": "orbital make-up of the electronic states", "method": {"name": "r²SCAN+rVV10, with Löwdin's projections of the states", "program": "our DFT code", "known_error": "In our tests on 61 crystals, our DFT code and VASP agreed within 0.05 eV on a centre and 1 point on a share nine times in ten, but another choice of orbitals often changes a share by 10 to 60% of itself, and typically moves a centre by 0.1 eV, or by 0.3 for an early metal's d and 0.7 for a metal's p."}, "notes": ["Our DFT code projects the states on free atoms' orbitals, made orthogonal by Löwdin's method, and our own script averages over energy, so counts and shares are approximate.", "A shell's centre is the mean energy of the middle 80% of its filled states, over all its element's atoms, and its marks are the means around their 10% and 90% points. Its count includes its share of the bonds, so a formally empty shell has one too.", "Energies are from the valence-band top, and states are counted down to −12 eV, or −17 for Cs 5p, La 5d, Pr 5d and Se 4p. A shell may have gaps between its marks, so its centre is a mean and needn't be a level. Weight in a distant band can pull a mark far out, and the centre too.", "The shares of the highest filled and the lowest empty state are means over any states that are degenerate with them. Those within 0.3 eV can differ, since a flatter band nearby can outweigh that state.", "The rest of the states lies in shells that aren't named, such as most elements' outer s, or in no orbital, as between the atoms. Most metals' empty p shells aren't projected on, so their neighbours' counts and shares take in part of that weight.", "The empty d shell of Cs isn't projected on, so the other atoms' shares take in part of that weight.", "The d shells of La and Pr are wide enough to take in part of the neighbours' states, so their weight in the filled states can be too high.", "The f shell of La is empty in the free atom, so its count is mixed in from other states, and its weight in the filled states depends much on the projection.", "These states are calculated without spin–orbit coupling, which would split Cs 5p and Se 4p.", "The remaining notes are on the crystal's structure and ground state.", "Pr is calculated as trivalent, with its 4f electrons held in the core, so their moment and levels are left out. Its PAW file is pslibrary's, regenerated with an added f projector that was set by agreement with VASP.", "The gap in r²SCAN+rVV10 is usually too narrow, but the 4f levels that are left out, above all Pr's and Tb's, can really lie inside a wide gap, and make the real one narrower still."], "structure": {"cell": {"a": 7.655, "b": 4.419, "c": 8.716, "beta": 107.02}, "sites": [["Cs", "1a", 0, 0, 0], ["Cs", "1e", 0.5, 0.5, 0], ["La", "1f", 0, 0.5, 0.5], ["Pr", "1g", 0.5, 0, 0.5], ["Se", "2m", 0.2333, 0, 0.6936], ["Se", "2n", 0.2708, 0.5, 0.3066]], "relaxed_in": "r²SCAN+rVV10", "starting_structure": "a calculated one from the Alexandria database"}, "values": {"filled_shells": {"Cs 5p": {"electrons_per_atom": 6.0, "centre_eV": -7.91, "lower_mark_eV": -8.3, "upper_mark_eV": -7.7}, "La 5d": {"electrons_per_atom": 1.7, "centre_eV": null, "lower_mark_eV": null, "upper_mark_eV": -0.8}, "La 4f": {"electrons_per_atom": 0.2, "centre_eV": -0.63, "lower_mark_eV": -3.2, "upper_mark_eV": -0.2}, "Pr 5d": {"electrons_per_atom": 1.8, "centre_eV": null, "lower_mark_eV": null, "upper_mark_eV": -0.8}, "Se 4p": {"electrons_per_atom": 4.9, "centre_eV": -1.11, "lower_mark_eV": -2.0, "upper_mark_eV": -0.3}}, "shares_within_0.3_eV_of_the_valence_band_top_percent": {"Se 4p": 92, "La 4f": 3, "La 5d": 1, "Pr 5d": 1, "the rest": 4}, "shares_within_0.3_eV_of_the_conduction_band_bottom_percent": {"Pr 5d": 38, "La 5d": 30, "Se 4p": 7, "La 4f": 1, "the rest": 24}, "shares_of_the_highest_filled_state_percent": {"Se 4p": 94, "La 4f": 4, "the rest": 2}, "shares_of_the_lowest_empty_state_percent": {"Pr 5d": 43, "La 5d": 26, "Se 4p": 5, "the rest": 25}}, "ground_state": {"method": "r²SCAN+rVV10", "program": "our DFT code", "energy_above_hull_meV_per_atom": 1, "magnetic_order_without_4f_moments": "none"}, "notes_on_the_results": {"notes": ["Part of La 5d lies far down, among the s bands, which pull its lower mark down to −10.2 eV, and can pull its centre too, which comes out at −2.19 eV, so neither is given as a value.", "Part of Pr 5d lies far down, among the s bands, which pull its lower mark down to −9.5 eV, and can pull its centre too, which comes out at −2.06 eV, so neither is given as a value.", "The highest energy at which Cs 5p holds most of the states is −7.64 eV, and the next band begins 5.10 eV above that."]}, "run_times": {"this_property": ["Our DFT code, r²SCAN+rVV10 single point with density of states (8 atoms, 72 k-points, 728-point k-mesh for the density of states): 28 s on 16 vCPUs (Intel Xeon)."]}}